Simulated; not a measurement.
{"subject": "A step of wet etching: the Ge–Si bond of Ge(OSiH₃)₃–SiH₃, attacked in water by HF, with 3 further water molecules", "context": "The cluster is a free molecule that stands for one site of SiGe under its native oxide, with no lattice to hold it. The etchant is met in dilute HF. Clusters and etchants are crossed systematically, so this needn't be a workable etch, and one step's rate isn't a film's etch rate.", "cluster_smiles": "[SiH3][O][Ge:1]([O][SiH3])([O][SiH3])[SiH3:2]", "etchant_smiles": "[FH:3]", "numbered_atoms": "1 is the centre, 2 leaves it, and 3 or an atom like it attacks. Protons on N, O, S and halogens are free to move, so the names are of the starting forms.", "total_charge": 0, "method": {"search": "A learned potential (OrbMol-v2), with a correction for the solvent that we fitted to DFT, searched at random for the complexes, intermediates and saddles, with protons passing directly or by way of the other molecules. It kept only paths on which the named etchant breaks the named bond, though a water may bind the centre too, and which leave the cluster's other bonds whole. So an attack by another of the molecules, on another bond or on a capping group may be faster. Most of that search ran on a quicker network that we taught to copy the potential, which then refined the lowest. All structures are closed shells, so no path by way of radicals, or of the solid's own electrons and holes, was searched.", "structures_and_vibrations": "B3LYP-D4 in PySCF, in a C-PCM continuum of water with SMD's radii (but at least 2 Å for metals), then converged the lowest candidates, followed each saddle downhill to both its ends by relaxations in short steps, and gave the vibrations, by differences of its forces. Its basis is def2-SVP on H to F, and def2-TZVP on heavier atoms without the main groups' f functions, with diffuse functions on N, chalcogens and halogens. Every structure, vibration and energy here is from DFT or beyond. ", "energies": "Final energies are single points by PySCF, in the def2-TZVPD basis with density fitting, in SMD's continuum of water at 25 °C, with SMD18's radii for Br and I and at least 2 Å for each metal. Elements past Kr have def2's scalar-relativistic core potentials, and there is no other relativity, no spin–orbit coupling and no counterpoise correction. The second continuum is C-PCM, with 1.2 times the van der Waals radii (1.32 Å for H, and at least 2.4 Å for metals) and no surface tensions. The values in a vacuum are on the same structures. There most ions with two or more negative charges don't bind their last electrons, which only the basis holds in. CCSD(T) is a composite estimate of its basis limit in a vacuum, with ωB97M-V's solvation energy added: Hartree–Fock in quadruple zeta, MP2's correlation extrapolated from triple and quadruple zeta (both by PySCF), and Psi4's DLPNO-CCSD(T) less its local MP2 in triple zeta, with its normal cut-offs, but for a tight one on pairs and looser ones on triples. The bases are jun-cc-pV(n+d)Z for H, B to F and Al to Cl, cc-pwCVnZ for the d block, and aug-cc-pwCVnZ less its highest diffuse shell for the heavier p block, with core potentials from Cu on. The d block's outer cores and the heavier p block's d shells are correlated, and other cores are frozen. On 14 small reactions of ours, the local approximation was 0.014 eV (0.6% of their mean size) from canonical CCSD(T) on average, and at most 0.04 eV (3%), and bound every complex a little too weakly.", "charges_and_bond_orders": "Charges, Wiberg's bond orders (both in intrinsic atomic orbitals) and frontier levels are ωB97M-V's in SMD. Atoms are numbered by their lines in that point's own structure, and angles are in degrees.", "free_energies": "A free energy adds to each method's energy the zero-point and thermal terms of a rigid rotor and harmonic oscillator, with Grimme's free-rotor entropy for soft modes, at 1 mol/L. Each state is the lowest arrangement that was found for it, with no symmetry number or entropy of conformers, so values are for one bond. Changes of conformer and of hydrogen bonds, the moves of protons away from an intermediate's centre or within the reactants' and products' complexes, and a metal's uptake of water are all taken to be fast.", "barriers_and_rates": "The barrier is the largest rise in free energy along the path, from the separate reactants, their complex, or any intermediate that is reached before that rise's top. B3LYP-D4, with estimated thermal terms, judges which minima off the path are so reached. But where such a minimum seemed deep enough to raise the barrier, and its way in lay within about 30 kJ/mol of that top, ωB97M-V at 25 °C settles it for all methods. Every method's barrier is along the path that is lowest by ωB97M-V, which needn't be its own lowest. Rates are Eyring's, with no tunnelling or recrossing. The continuum is that of pure water at 25 °C at every temperature, which is a rough stand-in for a hot or concentrated bath, and its own entropy is counted in the energy. Bringing molecules together costs a gas's entropy here, so a barrier from the separate reactants probably grows too fast with temperature, by roughly 15 kJ/mol in 100 K, and these rates give no reliable activation energy."}, "known_errors": "These calculations missed their check against measurements, in every method. On 31 measured rates of molecules in water, ωB97M-V's barriers are 13 kJ/mol (17%) off on average, which is over a hundredfold in rate. It orders 49 of 53 clearly different pairs of molecules' rates rightly, but its differences are about as far off as the measured ones are large. Against 19 etch rates of Si, Ge and their compounds, each taken as one site's barrier, it's 27 kJ/mol (30%) off, and orders only 16 of 21 clear pairs rightly, so it doesn't predict selectivities. Its 22 activation energies are 30 kJ/mol (51%) too low on average. No molecule tested an oxidation, fluoride's attack on Si, or any bond of Si or Ge but Si–O, and nothing tested HfO₂, ZrO₂, a low-k film or any III–V compound but AlN. For bonds of Ge, ωB97M-V rightly makes SiGe slower than Si in TMAH, but with a barrier 40 kJ/mol (46%) too high. That of Ge in H₂O₂ is 57 (83%) too high, which wrongly makes it slower than Si there, though it really etches far faster. In our own tests, three new searches in place of the one, with an earlier and less thorough way of following them up, moved 102 barriers by 4 kJ/mol (6%) on average, 13 of them by over 10, and by at most 26. Converging and vibrating the structures again in a triple-zeta basis on every atom moved 21 smaller cases' barriers by 1.2 kJ/mol (1.4%) on average, and by at most 4. The forces leave out the grid's response. Adding it, on a finer grid, moved 34 structures' free energies by 0.3 kJ/mol on average (0.4% of a typical barrier), and by at most 3.", "separate_reactants": {"about": "The zero of every level is the cluster alone at 1 mol/L, and the etchant together with its waters at 1 mol/L, each in the continuum.", "cluster": {"centre": "Ge3", "centre's_charge": 1.32, "centre's_neighbours": [{"atoms": "Ge3–Si4", "group": "SiH₃, which leaves", "length_ang": 2.385, "bond_order": 0.91, "charge": 0.48}, {"atoms": "Ge3–O2", "group": "O(Si)", "length_ang": 1.792, "bond_order": 0.72, "charge": -0.98, "hydrogen_bonds_accepted": 0, "angle_from_the_leaving_atom": 114}, {"atoms": "Ge3–O5", "group": "O(Si)", "length_ang": 1.792, "bond_order": 0.73, "charge": -0.98, "hydrogen_bonds_accepted": 0, "angle_from_the_leaving_atom": 114}, {"atoms": "Ge3–O7", "group": "O(Si)", "length_ang": 1.791, "bond_order": 0.72, "charge": -0.98, "hydrogen_bonds_accepted": 0, "angle_from_the_leaving_atom": 114}], "highest_filled_eV": -10.519, "lowest_empty_eV": 0.756}, "etchant_with_its_waters": {"molecules": "HF + 3 H₂O", "highest_filled_eV": -11.694}}, "mechanism": "direct: no adduct of the new group was found to lie on the path", "lowest_path_found": [{"point": "the reactants' complex", "molecules": "GeSi₄H₁₂O₃ + HF + 3 H₂O", "free_energy_at_25_C_kJ_per_mol": {"ωB97M-V": 26.8, "PBE0-D3(BJ)": 27.0, "r²SCAN-D4": 25.7, "LC-ωPBE-D3(BJ)": 27.8, "ωB97M-V in C-PCM": 32.3}, "energy_without_thermal_terms_by_ωB97M-V_kJ_per_mol": -34.3, "centre": "Ge3", "centre's_charge": 1.3, "centre's_neighbours": [{"atoms": "Ge3–Si8", "group": "SiH₃, which leaves", "length_ang": 2.392, "bond_order": 0.9, "charge": 0.48}, {"atoms": "Ge3–O2", "group": "O(Si)", "length_ang": 1.803, "bond_order": 0.71, "charge": -0.95, "hydrogen_bonds_accepted": 1, "angle_from_the_leaving_atom": 114}, {"atoms": "Ge3–O4", "group": "O(Si)", "length_ang": 1.795, "bond_order": 0.71, "charge": -0.95, "hydrogen_bonds_accepted": 1, "angle_from_the_leaving_atom": 119}, {"atoms": "Ge3–O6", "group": "O(Si)", "length_ang": 1.79, "bond_order": 0.73, "charge": -0.97, "hydrogen_bonds_accepted": 0, "angle_from_the_leaving_atom": 114}]}, {"point": "saddle 1", "what": "Between the two ends of its descents, Ge3–F9 forms, Ge3–Si8 breaks, H27 moves from O10 to O11, H28 moves from O11 to Si8, H30 moves from F9 to O12 and H31 moves from O12 to O10.", "unstable_mode_per_cm": "1244i", "that_mode_mostly_changes": ["O11–H28", "Si8–H28"], "free_energy_at_25_C_kJ_per_mol": {"ωB97M-V": 196.2, "PBE0-D3(BJ)": 192.0, "r²SCAN-D4": 168.1, "LC-ωPBE-D3(BJ)": 199.6, "ωB97M-V in C-PCM": 200.2}, "energy_without_thermal_terms_by_ωB97M-V_kJ_per_mol": 145.7, "centre": "Ge3", "centre's_charge": 1.53, "centre's_neighbours": [{"atoms": "Ge3–Si8", "group": "SiH₄, which leaves", "length_ang": 2.62, "bond_order": 0.43, "charge": 0.54}, {"atoms": "Ge3–O2", "group": "O(Si)", "length_ang": 1.778, "bond_order": 0.73, "charge": -0.96, "hydrogen_bonds_accepted": 0, "angle_from_the_leaving_atom": 136}, {"atoms": "Ge3–O4", "group": "O(Si)", "length_ang": 1.838, "bond_order": 0.6, "charge": -1.0, "hydrogen_bonds_accepted": 0, "angle_from_the_leaving_atom": 87}, {"atoms": "Ge3–O6", "group": "O(Si)", "length_ang": 1.788, "bond_order": 0.71, "charge": -0.96, "hydrogen_bonds_accepted": 0, "angle_from_the_leaving_atom": 110}, {"atoms": "Ge3–F9", "group": "F", "length_ang": 1.888, "bond_order": 0.43, "charge": -0.59, "hydrogen_bonds_accepted": 1, "angle_from_the_leaving_atom": 79}], "other_changing_bonds": [{"atoms": "Si8–H28", "length_ang": 1.753, "bond_order": 0.43}, {"atoms": "O10–H27", "length_ang": 1.586, "bond_order": 0.16}, {"atoms": "O11–H28", "length_ang": 1.417, "bond_order": 0.23}]}, {"point": "the products' complex", "molecules": "GeSi₃H₁₁O₄F + SiH₄ + 2 H₂O", "free_energy_at_25_C_kJ_per_mol": {"ωB97M-V": 1.3, "PBE0-D3(BJ)": 23.7, "r²SCAN-D4": 2.3, "LC-ωPBE-D3(BJ)": 10.7, "ωB97M-V in C-PCM": 5.8}, "energy_without_thermal_terms_by_ωB97M-V_kJ_per_mol": -56.6, "centre": "Ge3", "centre's_charge": 1.77, "centre's_neighbours": [{"atoms": "Ge3–Si8", "group": "SiH₄, which leaves", "length_ang": 4.168, "bond_order": 0, "charge": 0.57}, {"atoms": "Ge3–O2", "group": "O(Si)", "length_ang": 1.773, "bond_order": 0.74, "charge": -0.97, "hydrogen_bonds_accepted": 0}, {"atoms": "Ge3–O4", "group": "O(Si)", "length_ang": 1.771, "bond_order": 0.73, "charge": -0.96, "hydrogen_bonds_accepted": 0}, {"atoms": "Ge3–O6", "group": "O(Si)", "length_ang": 1.791, "bond_order": 0.7, "charge": -0.96, "hydrogen_bonds_accepted": 1}, {"atoms": "Ge3–F9", "group": "F", "length_ang": 1.848, "bond_order": 0.49, "charge": -0.6, "hydrogen_bonds_accepted": 0}, {"atoms": "Ge3–O11", "group": "OH₂", "length_ang": 1.99, "bond_order": 0.42, "charge": -0.68, "hydrogen_bonds_accepted": 0}]}], "barrier": {"at_25_C_kJ_per_mol": {"ωB97M-V": 196.2, "PBE0-D3(BJ)": 192.0, "r²SCAN-D4": 168.1, "LC-ωPBE-D3(BJ)": 199.6, "ωB97M-V in C-PCM": 200.2}, "range_over_the_methods_kJ_per_mol": 32.1, "that_range_as_percent_of_ωB97M-V's_barrier": 16, "by_ωB97M-V_it_runs": "from the separate reactants to saddle 1", "its_parts_by_ωB97M-V_kJ_per_mol": {"energy_in_a_vacuum": 135.0, "the_continuum": 10.7, "zero_point_energy": -2.9, "thermal_enthalpy": -0.4, "minus_T_times_entropy": 53.8}, "the_same_rise_by_the_structures'_B3LYP-D4_kJ_per_mol": 207.5}, "rates": [{"celsius": 25, "barrier_by_ωB97M-V_kJ_per_mol": 196.2, "log10_of_the_rate_per_second_with_1_mol_per_L_of_etchant": {"ωB97M-V": -21.6, "PBE0-D3(BJ)": -20.8, "r²SCAN-D4": -16.7, "LC-ωPBE-D3(BJ)": -22.2, "ωB97M-V in C-PCM": -22.3}, "log10_of_the_dilute_rate_constant_from_the_separate_reactants_by_ωB97M-V_L_per_mol_s": -21.6}, {"celsius": 80, "barrier_by_ωB97M-V_kJ_per_mol": 206.0, "log10_of_the_rate_per_second_with_1_mol_per_L_of_etchant": {"ωB97M-V": -17.6, "PBE0-D3(BJ)": -17.0, "r²SCAN-D4": -13.4, "LC-ωPBE-D3(BJ)": -18.1, "ωB97M-V in C-PCM": -18.2}}], "another_path": {"mechanism": "associative: the centre takes a new group, and the bond breaks afterwards", "points": ["the reactants' complex", {"point": "saddle 2", "what": "Between the two ends of its descents, Ge3–F9 forms and H29 moves from F9 to O11.", "unstable_mode_per_cm": "75i", "that_mode_mostly_changes": ["Ge3–F9", "F9–H29"], "free_energy_at_25_C_kJ_per_mol": {"ωB97M-V": 42.0, "PBE0-D3(BJ)": 46.6, "r²SCAN-D4": 35.6, "LC-ωPBE-D3(BJ)": 46.5, "ωB97M-V in C-PCM": 48.8}, "energy_without_thermal_terms_by_ωB97M-V_kJ_per_mol": -26.2, "note": "By ωB97M-V, with the thermal terms, it lies under a neighbouring minimum, and so is no barrier from that side.", "centre": "Ge3", "centre's_charge": 1.29, "centre's_neighbours": [{"atoms": "Ge3–Si8", "group": "SiH₃, which leaves", "length_ang": 2.378, "bond_order": 0.91, "charge": 0.48}, {"atoms": "Ge3–O2", "group": "O(Si)", "length_ang": 1.836, "bond_order": 0.64, "charge": -0.99, "hydrogen_bonds_accepted": 0, "angle_from_the_leaving_atom": 107}, {"atoms": "Ge3–O4", "group": "O(Si)", "length_ang": 1.809, "bond_order": 0.71, "charge": -0.95, "hydrogen_bonds_accepted": 1, "angle_from_the_leaving_atom": 119}, {"atoms": "Ge3–O6", "group": "O(Si)", "length_ang": 1.811, "bond_order": 0.69, "charge": -0.95, "hydrogen_bonds_accepted": 1, "angle_from_the_leaving_atom": 125}, {"atoms": "Ge3–F9", "group": "F", "length_ang": 2.355, "bond_order": 0.17, "charge": -0.63, "hydrogen_bonds_accepted": 1, "angle_from_the_leaving_atom": 74}], "other_changing_bonds": [{"atoms": "F9–H29", "length_ang": 1.267, "bond_order": 0.3}, {"atoms": "O11–H29", "length_ang": 1.107, "bond_order": 0.53}]}, {"point": "intermediate 1", "what": "an adduct", "molecules": "GeSi₄H₁₂O₃F⁻ + H₃O⁺ + 2 H₂O", "free_energy_at_25_C_kJ_per_mol": {"ωB97M-V": 43.9, "PBE0-D3(BJ)": 45.3, "r²SCAN-D4": 33.5, "LC-ωPBE-D3(BJ)": 48.5, "ωB97M-V in C-PCM": 55.8}, "energy_without_thermal_terms_by_ωB97M-V_kJ_per_mol": -30.3, "centre": "Ge3", "centre's_charge": 1.32, "centre's_neighbours": [{"atoms": "Ge3–Si8", "group": "SiH₃, which leaves", "length_ang": 2.385, "bond_order": 0.9, "charge": 0.44}, {"atoms": "Ge3–O2", "group": "O(Si)", "length_ang": 1.882, "bond_order": 0.56, "charge": -1.01, "hydrogen_bonds_accepted": 0, "angle_from_the_leaving_atom": 99}, {"atoms": "Ge3–O4", "group": "O(Si)", "length_ang": 1.84, "bond_order": 0.65, "charge": -0.94, "hydrogen_bonds_accepted": 1, "angle_from_the_leaving_atom": 122}, {"atoms": "Ge3–O6", "group": "O(Si)", "length_ang": 1.825, "bond_order": 0.67, "charge": -0.95, "hydrogen_bonds_accepted": 1, "angle_from_the_leaving_atom": 126}, {"atoms": "Ge3–F9", "group": "F", "length_ang": 2.007, "bond_order": 0.35, "charge": -0.63, "hydrogen_bonds_accepted": 1, "angle_from_the_leaving_atom": 84}]}, {"point": "saddle 3", "what": "Between the two ends of its descents, Ge3–Si8 breaks and H28 moves from O11 to Si8.", "unstable_mode_per_cm": "1214i", "that_mode_mostly_changes": ["O11–H28", "Si8–H28"], "free_energy_at_25_C_kJ_per_mol": {"ωB97M-V": 200.9, "PBE0-D3(BJ)": 195.7, "r²SCAN-D4": 172.6, "LC-ωPBE-D3(BJ)": 204.6, "ωB97M-V in C-PCM": 207.3}, "energy_without_thermal_terms_by_ωB97M-V_kJ_per_mol": 141.4, "centre": "Ge3", "centre's_charge": 1.54, "centre's_neighbours": [{"atoms": "Ge3–Si8", "group": "SiH₄, which leaves", "length_ang": 2.637, "bond_order": 0.41, "charge": 0.55}, {"atoms": "Ge3–O2", "group": "O(Si)", "length_ang": 1.792, "bond_order": 0.71, "charge": -0.95, "hydrogen_bonds_accepted": 1, "angle_from_the_leaving_atom": 138}, {"atoms": "Ge3–O4", "group": "O(Si)", "length_ang": 1.86, "bond_order": 0.57, "charge": -0.97, "hydrogen_bonds_accepted": 1, "angle_from_the_leaving_atom": 86}, {"atoms": "Ge3–O6", "group": "O(Si)", "length_ang": 1.786, "bond_order": 0.71, "charge": -0.96, "hydrogen_bonds_accepted": 0, "angle_from_the_leaving_atom": 109}, {"atoms": "Ge3–F9", "group": "F", "length_ang": 1.85, "bond_order": 0.49, "charge": -0.61, "hydrogen_bonds_accepted": 0, "angle_from_the_leaving_atom": 81}], "other_changing_bonds": [{"atoms": "Si8–H28", "length_ang": 1.738, "bond_order": 0.44}, {"atoms": "O11–H28", "length_ang": 1.445, "bond_order": 0.22}]}, "the products' complex"], "barrier_at_25_C_kJ_per_mol": {"ωB97M-V": 200.9, "PBE0-D3(BJ)": 195.7, "r²SCAN-D4": 172.6, "LC-ωPBE-D3(BJ)": 204.6, "ωB97M-V in C-PCM": 207.3}}, "a_third_path": {"mechanism": "associative: the centre takes a new group, and the bond breaks afterwards", "points": ["the reactants' complex", {"point": "saddle 4", "what": "Between the two ends of its descents, Ge3–F9 forms, H25 moves from O10 to O6 and H27 moves from F9 to O10.", "unstable_mode_per_cm": "456i", "that_mode_mostly_changes": ["O10–H25", "O6–H25"], "free_energy_at_25_C_kJ_per_mol": {"ωB97M-V": 61.5, "PBE0-D3(BJ)": 68.0, "r²SCAN-D4": 55.4, "LC-ωPBE-D3(BJ)": 66.3, "ωB97M-V in C-PCM": 72.5}, "energy_without_thermal_terms_by_ωB97M-V_kJ_per_mol": 3.6, "centre": "Ge3", "centre's_charge": 1.31, "centre's_neighbours": [{"atoms": "Ge3–Si8", "group": "SiH₃, which leaves", "length_ang": 2.384, "bond_order": 0.91, "charge": 0.46}, {"atoms": "Ge3–O2", "group": "O(Si)", "length_ang": 1.874, "bond_order": 0.57, "charge": -1.0, "hydrogen_bonds_accepted": 0, "angle_from_the_leaving_atom": 97}, {"atoms": "Ge3–O4", "group": "O(Si)", "length_ang": 1.805, "bond_order": 0.7, "charge": -0.95, "hydrogen_bonds_accepted": 1, "angle_from_the_leaving_atom": 127}, {"atoms": "Ge3–O6", "group": "OH(Si)", "length_ang": 1.885, "bond_order": 0.57, "charge": -0.85, "hydrogen_bonds_accepted": 0, "angle_from_the_leaving_atom": 122}, {"atoms": "Ge3–F9", "group": "F", "length_ang": 2.021, "bond_order": 0.34, "charge": -0.62, "hydrogen_bonds_accepted": 2, "angle_from_the_leaving_atom": 91}], "other_changing_bonds": [{"atoms": "O6–H25", "length_ang": 1.207, "bond_order": 0.41}, {"atoms": "F9–H27", "length_ang": 1.742, "bond_order": 0.08}, {"atoms": "O10–H25", "length_ang": 1.207, "bond_order": 0.41}]}, {"point": "intermediate 2", "what": "an adduct", "molecules": "GeSi₄H₁₃O₃F + 3 H₂O", "free_energy_at_25_C_kJ_per_mol": {"ωB97M-V": 18.5, "PBE0-D3(BJ)": 25.5, "r²SCAN-D4": 21.2, "LC-ωPBE-D3(BJ)": 22.5, "ωB97M-V in C-PCM": 19.2}, "energy_without_thermal_terms_by_ωB97M-V_kJ_per_mol": -40.9, "centre": "Ge3", "centre's_charge": 1.34, "centre's_neighbours": [{"atoms": "Ge3–Si8", "group": "SiH₃, which leaves", "length_ang": 2.381, "bond_order": 0.91, "charge": 0.47}, {"atoms": "Ge3–O2", "group": "O(Si)", "length_ang": 1.798, "bond_order": 0.71, "charge": -0.95, "hydrogen_bonds_accepted": 1, "angle_from_the_leaving_atom": 122}, {"atoms": "Ge3–O4", "group": "O(Si)", "length_ang": 1.784, "bond_order": 0.73, "charge": -0.96, "hydrogen_bonds_accepted": 0, "angle_from_the_leaving_atom": 122}, {"atoms": "Ge3–O6", "group": "OH(Si)", "length_ang": 2.377, "bond_order": 0.18, "charge": -0.88, "hydrogen_bonds_accepted": 0, "angle_from_the_leaving_atom": 82}, {"atoms": "Ge3–F9", "group": "F", "length_ang": 1.827, "bond_order": 0.54, "charge": -0.61, "hydrogen_bonds_accepted": 0, "angle_from_the_leaving_atom": 104}], "imaginary_modes_counted_as_real_per_cm": ["18i"]}, {"point": "saddle 5", "what": "Between the two ends of its descents, Ge3–Si8 breaks, H25 moves from O10 to O12, H26 moves from O4 to O10, H28 moves from O11 to Si8 and H29 moves from O12 to O11.", "unstable_mode_per_cm": "1276i", "that_mode_mostly_changes": ["O11–H28", "Si8–H28"], "free_energy_at_25_C_kJ_per_mol": {"ωB97M-V": 201.7, "PBE0-D3(BJ)": 196.9, "r²SCAN-D4": 173.0, "LC-ωPBE-D3(BJ)": 204.5, "ωB97M-V in C-PCM": 204.5}, "energy_without_thermal_terms_by_ωB97M-V_kJ_per_mol": 146.1, "centre": "Ge3", "centre's_charge": 1.54, "centre's_neighbours": [{"atoms": "Ge3–Si8", "group": "SiH₄, which leaves", "length_ang": 2.626, "bond_order": 0.42, "charge": 0.53}, {"atoms": "Ge3–O2", "group": "O(Si)", "length_ang": 1.776, "bond_order": 0.73, "charge": -0.96, "hydrogen_bonds_accepted": 0, "angle_from_the_leaving_atom": 136}, {"atoms": "Ge3–O4", "group": "O(Si)", "length_ang": 1.855, "bond_order": 0.58, "charge": -0.97, "hydrogen_bonds_accepted": 1, "angle_from_the_leaving_atom": 81}, {"atoms": "Ge3–O6", "group": "O(Si)", "length_ang": 1.79, "bond_order": 0.71, "charge": -0.96, "hydrogen_bonds_accepted": 0, "angle_from_the_leaving_atom": 110}, {"atoms": "Ge3–F9", "group": "F", "length_ang": 1.869, "bond_order": 0.46, "charge": -0.61, "hydrogen_bonds_accepted": 0, "angle_from_the_leaving_atom": 86}], "other_changing_bonds": [{"atoms": "Si8–H28", "length_ang": 1.756, "bond_order": 0.43}, {"atoms": "O11–H28", "length_ang": 1.417, "bond_order": 0.23}]}, "the products' complex"], "barrier_at_25_C_kJ_per_mol": {"ωB97M-V": 201.7, "PBE0-D3(BJ)": 196.9, "r²SCAN-D4": 173.0, "LC-ωPBE-D3(BJ)": 204.5, "ωB97M-V in C-PCM": 204.5}}, "net_reaction": {"about": "That bond's reaction with the neutral reagent, between separate molecules in the continuum with no explicit water, each at 1 mol/L but for water, which is pure. Against eight measured equilibria, ωB97M-V's net reactions are 28 kJ/mol (109%) too favourable for the four in which HF replaces a borate's OH, and 6 (47%) off on average for the rest. Against the NBS tables (Wagman et al., J. Phys. Chem. Ref. Data 11, Suppl. 2, 1982), ωB97M-V in SMD hydrates a lone HF 14 kJ/mol (43%) too weakly, and a water 4 kJ/mol (16%) too strongly, which by itself makes the side with HF too high.", "smiles": "F + [SiH3][O][Ge]([SiH3])([O][SiH3])[O][SiH3] >> [F][Ge]([O][SiH3])([O][SiH3])[O][SiH3] + [SiH4]", "free_energy_at_25_C_kJ_per_mol": {"ωB97M-V": -37.3, "PBE0-D3(BJ)": -23.5, "r²SCAN-D4": -38.6, "LC-ωPBE-D3(BJ)": -30.9, "CCSD(T)": -31.2, "ωB97M-V in C-PCM": -39.3}, "energy_without_thermal_terms_by_ωB97M-V_kJ_per_mol": -23.6}, "other_saddles_or_held_points": {"about": "These are the structures' own B3LYP-D4 energies, with no thermal terms, above the reactants' complex. None is on the paths above.", "list": [{"between": ["the reactants' complex", "an adduct"], "is_a_saddle": true, "energy_kJ_per_mol": 61.2, "changing_bonds_ang": ["Ge–O 2.06", "O–H 1.15", "O–H 1.59", "O–H 1.27"]}, {"between": ["an adduct", "an adduct"], "is_a_saddle": true, "energy_kJ_per_mol": 94.1, "changing_bonds_ang": ["O–H 2.42"]}]}, "starts_in_the_search": 7407, "series": ["Ge–SiH₃, with SiH₃ or OSiH₃ on the centre, in which what changes is the number of OSiH₃ groups on the centre", "Ge(OSiH₃)₃–SiH₃ with each etchant"], "structures_ang": {"the separate cluster": ["Si 1.495 2.131 0.821", "O 0.107 1.629 0.078", "Ge -0.365 0.129 -0.781", "Si -1.380 0.503 -2.906", "O 1.141 -0.840 -0.841", "Si 1.688 -2.149 0.005", "O -1.405 -0.743 0.388", "Si -1.867 -0.461 1.949", "H 1.177 3.388 1.539", "H 1.975 1.112 1.787", "H 2.562 2.386 -0.178", "H -0.365 1.160 -3.760", "H -1.772 -0.821 -3.437", "H -2.553 1.374 -2.676", "H 0.929 -3.369 -0.365", "H 3.117 -2.330 -0.344", "H 1.557 -1.927 1.466", "H -2.783 0.704 2.022", "H -0.687 -0.199 2.810", "H -2.570 -1.675 2.423"], "the reactants' complex": ["Si -1.705 -0.335 -2.463", "O -0.578 -0.805 -1.339", "Ge -0.689 -0.994 0.450", "O 0.227 0.426 1.056", "Si 1.403 0.725 2.186", "O -2.388 -0.539 0.781", "Si -3.109 0.776 1.474", "Si -0.085 -3.177 1.218", "F 2.536 -1.698 0.436", "O 0.181 2.672 -0.642", "O 2.157 -0.761 -1.759", "O 2.566 1.904 -1.767", "H -2.211 1.025 -2.159", "H -2.842 -1.286 -2.491", "H -1.016 -0.332 -3.773", "H 2.661 1.115 1.512", "H 0.932 1.859 3.019", "H 1.617 -0.459 3.049", "H -2.614 0.979 2.858", "H -4.565 0.508 1.501", "H -2.844 2.003 0.683", "H 0.595 -3.871 0.106", "H 0.760 -3.032 2.420", "H -1.370 -3.835 1.549", "H 1.175 -0.798 -1.796", "H 0.033 1.882 -0.082", "H -0.576 2.699 -1.247", "H 2.415 -1.292 -0.494", "H 2.367 0.213 -1.757", "H 1.716 2.242 -1.388", "H 3.250 2.186 -1.140"], "saddle 1": ["Si 2.297 -0.813 -1.392", "O 0.974 0.111 -1.034", "Ge -0.510 -0.271 -0.133", "O -0.111 -2.006 0.323", "Si -0.771 -3.434 -0.159", "O -1.876 -0.714 -1.198", "Si -3.071 0.178 -1.909", "Si -1.362 0.026 2.327", "F -1.055 1.537 -0.162", "O 2.746 2.242 0.803", "O 1.519 0.411 2.189", "O 0.782 3.482 -0.602", "H 3.015 -1.223 -0.161", "H 1.917 -2.026 -2.158", "H 3.186 0.033 -2.222", "H -2.191 -3.549 0.260", "H 0.007 -4.515 0.496", "H -0.693 -3.617 -1.631", "H -3.888 -0.778 -2.695", "H -2.516 1.208 -2.822", "H -3.931 0.834 -0.894", "H -0.978 -1.013 3.302", "H -2.623 -0.339 1.637", "H -1.425 1.390 2.887", "H 0.973 3.528 -1.551", "H 3.162 2.901 1.379", "H 2.000 1.122 1.643", "H 0.240 0.163 1.630", "H 2.031 -0.410 2.095", "H 0.080 2.801 -0.516", "H 2.072 2.741 0.270"], "the products' complex": ["Si -1.696 -1.834 2.512", "O -0.475 -0.876 1.932", "Ge 0.062 -0.540 0.276", "O -0.510 0.848 -0.663", "Si -1.498 0.941 -1.987", "O 1.409 -1.502 -0.407", "Si 1.405 -3.104 -0.860", "Si -2.292 2.647 1.570", "F -1.201 -1.680 -0.446", "O 2.623 2.198 -0.587", "O 1.363 0.732 1.082", "O 2.681 0.151 -2.343", "H -3.013 -1.426 1.973", "H -1.452 -3.262 2.196", "H -1.689 -1.649 3.983", "H -2.910 0.670 -1.625", "H -1.066 -0.008 -3.040", "H -1.380 2.328 -2.493", "H 0.771 -3.940 0.186", "H 2.829 -3.482 -1.014", "H 0.706 -3.293 -2.152", "H -3.135 3.434 2.505", "H -2.329 3.288 0.233", "H -2.827 1.269 1.478", "H 2.018 0.325 1.673", "H 2.701 1.551 -1.336", "H -0.901 2.620 2.077", "H 2.060 2.916 -0.917", "H 1.868 1.344 0.425", "H 2.308 -0.478 -1.689", "H 3.567 -0.188 -2.544"], "saddle 2": ["Si 3.167 -0.963 -1.220", "O 2.388 0.182 -0.338", "Ge 0.806 0.133 0.592", "O -0.028 1.428 -0.358", "Si 0.531 2.098 -1.774", "O 0.243 -1.453 -0.077", "Si -0.217 -2.844 0.697", "Si 1.336 0.544 2.873", "F -1.216 -0.113 1.773", "O -1.942 -1.053 -1.818", "O -3.062 0.038 0.292", "O -2.518 2.594 0.125", "H 4.493 -0.413 -1.600", "H 3.374 -2.208 -0.436", "H 2.427 -1.310 -2.461", "H -0.561 2.974 -2.260", "H 0.809 1.059 -2.793", "H 1.745 2.916 -1.550", "H -1.693 -2.960 0.744", "H 0.328 -3.980 -0.086", "H 0.334 -2.884 2.072", "H 1.014 -0.665 3.659", "H 2.787 0.838 2.960", "H 0.549 1.715 3.316", "H -3.059 1.037 0.163", "H -1.836 -0.472 -2.587", "H -1.048 -1.134 -1.422", "H -2.722 -0.357 -0.575", "H -2.224 -0.085 1.006", "H -1.577 2.306 0.100", "H -2.630 3.032 0.984"], "intermediate 1": ["Si 0.036 1.415 2.828", "O 0.956 1.349 1.481", "Ge 0.580 0.853 -0.296", "O 1.502 -0.723 -0.075", "Si 2.671 -0.979 1.086", "O -1.189 0.587 0.071", "Si -2.506 0.980 -0.851", "Si 1.512 2.734 -1.428", "F 0.150 0.217 -2.150", "O -0.856 -2.084 -2.815", "O -0.016 -2.789 -0.533", "O -1.714 -1.898 1.161", "H 0.908 1.814 3.965", "H -1.058 2.418 2.715", "H -0.582 0.104 3.166", "H 2.094 -1.177 2.436", "H 3.656 0.126 1.106", "H 3.349 -2.234 0.679", "H -3.623 1.253 0.086", "H -2.238 2.189 -1.665", "H -2.900 -0.139 -1.742", "H 0.436 3.375 -2.220", "H 2.581 2.240 -2.329", "H 2.073 3.705 -0.458", "H 0.654 -2.036 -0.415", "H -1.823 -2.008 -2.864", "H -0.429 -2.612 -1.469", "H -0.526 -1.157 -2.663", "H -0.737 -2.557 0.165", "H -1.439 -2.008 2.085", "H -1.524 -0.955 0.942"], "saddle 3": ["Si 2.062 -0.186 -1.861", "O 1.019 0.794 -1.015", "Ge -0.542 0.373 -0.244", "O -0.122 -1.402 0.124", "Si -0.881 -2.783 -0.379", "O -1.792 -0.074 -1.439", "Si -2.974 0.790 -2.203", "Si -1.617 0.431 2.163", "F -1.094 2.138 -0.202", "O 2.031 -1.499 1.856", "O 1.235 1.011 2.322", "O 2.182 2.800 0.550", "H 2.938 -0.951 -0.944", "H 1.309 -1.123 -2.726", "H 2.891 0.717 -2.693", "H -2.309 -2.788 0.022", "H -0.185 -3.907 0.294", "H -0.783 -2.968 -1.847", "H -3.687 -0.169 -3.082", "H -2.401 1.879 -3.031", "H -3.932 1.366 -1.229", "H -1.245 -0.657 3.089", "H -2.782 0.046 1.332", "H -1.821 1.742 2.807", "H 3.141 2.833 0.407", "H 1.290 -1.580 1.210", "H 1.691 1.689 1.748", "H 0.006 0.727 1.617", "H 1.708 0.141 2.194", "H 1.833 2.230 -0.168", "H 2.835 -1.619 1.329"], "saddle 4": ["Si -2.791 -0.627 -1.623", "O -1.154 -0.632 -1.713", "Ge 0.145 -0.370 -0.388", "O -1.062 0.168 0.841", "Si -1.090 1.490 1.833", "O 0.741 1.106 -1.398", "Si 0.100 1.584 -2.891", "Si 1.161 -2.520 -0.565", "F 1.567 0.232 0.916", "O 2.504 2.290 -0.268", "O -1.006 -2.255 2.499", "O 1.530 -1.244 3.180", "H -3.318 -0.968 -2.970", "H -3.336 0.700 -1.236", "H -3.292 -1.637 -0.654", "H -0.454 2.658 1.178", "H -2.516 1.794 2.104", "H -0.406 1.217 3.119", "H 0.278 0.530 -3.906", "H 0.934 2.760 -3.236", "H -1.308 2.006 -2.765", "H 1.895 -2.511 -1.854", "H 2.084 -2.775 0.561", "H 0.069 -3.518 -0.606", "H 1.618 1.770 -0.904", "H 2.217 3.168 0.041", "H 2.446 1.680 0.509", "H -0.110 -1.976 2.792", "H -1.292 -1.515 1.934", "H 2.222 -1.918 3.096", "H 1.624 -0.687 2.375"], "intermediate 2": ["Si 2.303 -0.957 0.175", "O 0.828 -0.990 0.931", "Ge -0.857 -0.985 0.304", "O -0.924 -1.894 -1.230", "Si -1.032 -3.492 -1.616", "O -0.014 0.604 -1.250", "Si -0.143 0.391 -2.898", "Si -2.363 0.798 0.774", "F -1.432 -2.346 1.379", "O 0.955 2.838 -0.356", "O 0.720 0.326 3.396", "O 1.278 2.792 2.332", "H 3.245 -1.685 1.058", "H 2.238 -1.630 -1.142", "H 2.781 0.434 0.005", "H -2.369 -4.038 -1.271", "H 0.008 -4.281 -0.911", "H -0.824 -3.595 -3.079", "H -1.549 0.126 -3.272", "H 0.299 1.659 -3.533", "H 0.729 -0.709 -3.362", "H -3.111 1.050 -0.478", "H -3.270 0.371 1.863", "H -1.554 1.967 1.173", "H 1.034 1.927 2.747", "H 0.359 1.479 -0.897", "H 0.341 3.565 -0.541", "H -0.189 0.231 3.719", "H 0.757 -0.226 2.584", "H 1.049 2.821 0.634", "H 0.708 3.448 2.762"], "saddle 5": ["Si 1.812 1.713 -1.800", "O 0.960 0.435 -1.189", "Ge -0.558 0.340 -0.271", "O -0.520 -1.498 -0.028", "Si -1.623 -2.625 -0.530", "O -2.020 0.258 -1.302", "Si -3.096 1.410 -1.795", "Si -1.234 0.255 2.265", "F -0.742 2.193 -0.107", "O 2.040 -2.480 0.139", "O 1.538 1.090 1.993", "O 3.440 -0.311 0.911", "H 0.986 2.501 -2.747", "H 2.298 2.604 -0.719", "H 2.971 1.137 -2.520", "H -2.970 -2.348 0.023", "H -1.146 -3.928 -0.003", "H -1.703 -2.708 -2.009", "H -4.120 0.701 -2.599", "H -2.446 2.442 -2.639", "H -3.755 2.064 -0.638", "H -0.764 -0.927 3.012", "H -2.549 0.013 1.624", "H -1.267 1.499 3.060", "H 2.987 -1.154 0.640", "H 1.116 -2.133 0.111", "H 1.646 2.010 1.697", "H 0.290 0.649 1.487", "H 2.295 0.555 1.570", "H 4.109 -0.572 1.562", "H 2.025 -3.186 0.803"]}, "run_times": ["search by a learned potential (OrbMol-v2) plus a model of solvation (31 atoms): 662 s on 32 vCPUs (AMD EPYC).", "convergence of saddles, with the descents to their ends, by B3LYP-D4 in C-PCM water, in PySCF, 10 runs (31 atoms): 143 to 2,115 s each on 16 vCPUs (AMD EPYC, Intel Xeon).", "relaxation of the lowest candidates by B3LYP-D4 in C-PCM water, in PySCF, 4 runs (31 atoms): 599 to 664 s each on 16 vCPUs (AMD EPYC).", "vibrations by B3LYP-D4 in C-PCM water, in PySCF, 9 runs (31 atoms): 753 to 1,345 s each on 32 vCPUs (AMD EPYC, Intel Xeon).", "def2-TZVPD single points in PySCF, in four functionals in SMD water, and in ωB97M-V also in C-PCM and a vacuum, 9 runs (31 atoms): 683 to 1,470 s each on 8 vCPUs (AMD EPYC, Intel Xeon).", "search by a learned potential (OrbMol-v2) plus a model of solvation, 3 runs (11 to 20 atoms): 148 to 238 s each on 16 vCPUs (AMD EPYC, Intel Xeon).", "relaxation of the lowest candidates by B3LYP-D4 in C-PCM water, in PySCF, 2 runs (17 to 20 atoms): 308 to 364 s each on 8 vCPUs (AMD EPYC).", "vibrations by B3LYP-D4 in C-PCM water, in PySCF, 2 runs (17 to 20 atoms): 282 to 484 s each on 16 vCPUs (Intel Xeon).", "relaxation of the lowest candidates by B3LYP-D4 in C-PCM water, in PySCF, 3 runs (2 to 11 atoms): 12 to 117 s each on 4 vCPUs (AMD EPYC).", "vibrations by B3LYP-D4 in C-PCM water, in PySCF, 3 runs (2 to 11 atoms): 7 to 113 s each on 4 vCPUs (AMD EPYC).", "search by a learned potential (OrbMol-v2) plus a model of solvation, 2 runs (2 to 5 atoms): 11 to 16 s each on 4 vCPUs (AMD EPYC).", "def2-TZVPD single points in PySCF, in four functionals in SMD water, and in ωB97M-V also in C-PCM and a vacuum, 5 runs (2 to 20 atoms): 11 to 504 s each on 4 vCPUs (AMD EPYC, Intel Xeon)."]}